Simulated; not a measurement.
{"material": "amorphous SiO₂/largely crystalline HfO₂ with an oxide layer of 50% La and 50% Mo", "family": "dipole layers between amorphous silica and largely crystalline hafnia", "design": {"dopant": "La", "codopant": "Mo", "share": 50}, "added_cations_1e14_per_cm2": {"La": 3.63, "Mo": 3.63}, "method": "Learned potentials made this structure. NEP89 quenched the two films, and PET-MAD relaxed them, and then, with every mass set to 25 u, melted the middle of the stack at 5000 K, held it at 3200 K for 4.5 ps, cooled it to 1400 K in 9 ps and then to 100 K, and relaxed it. r²SCAN at 500 eV (PAW, Γ point, dipole correction) then relaxed it for up to 12 steps, towards 0.12 eV/Å. Atoms tagged 0 stayed where the potentials put them, and those tagged 2 moved as one body. The undoped stacks' and crystalline oxides' values were calculated beforehand in the DFT code, with the same PAW files. A threshold shift is the vacuum step of a blank, which is the same stack with a layer of HfO₂, less this stack's.", "check_against_measurements": "This method missed its check: for six elements, differences between mean shifts were 0.32 V off, where 0.25 was allowed and predicting no change gives 0.44. That supports a large change's direction, and not its size. The other quantities are unchecked. No measured shift was compared for Mo.", "limits": "There is no silicon channel, gate metal or fixed charge, and the layer was put at the interface by hand. The potentials have no explicit long-range electrostatics. PET-MAD's energies favour large dipoles more than r²SCAN's do, so it probably exaggerates differences between layers. The slab's free faces can set its gap. The melt's height is fixed by an assumed volume for each oxide, which the added thickness mostly repeats.", "note": "This is one small glass. Its step scatters from glass to glass by 0.6 to 1.2 V, depending on the layer, so only the mean of many is a prediction. A state's shares are as the DFT code divides it among the atoms, and another division would give other shares.", "zero_of_the_shifts": "The blank only adds HfO₂ to HfO₂, which should shift nothing, yet its vacuum step lies 0.26 ± 0.05 V from that of the stack with no layer, for an unknown cause. So the zero of these shifts is unsure by about that much, and those from the blank were mostly more negative than the measured ones.", "threshold_shift_of_all_cells_V": {"mean": -0.446, "standard_error": 0.066, "cells": 127, "mean_from_the_stack_with_no_layer": -0.179}, "r2SCAN": {"vacuum_step_hafnia_less_silica_eV": -0.185, "slab_gap_eV": 2.286, "highest_filled_state_shares": {"O": 0.95, "Si": 0.0, "Hf": 0.05, "La": 0.0, "Mo": 0.0}, "lowest_empty_state_shares": {"O": 0.38, "Si": 0.0, "Hf": 0.02, "La": 0.01, "Mo": 0.58}, "threshold_shift_V": -1.374, "largest_force_left_eV_per_angstrom": 0.541, "dopants": {"La": {"effective_coordination_number": 4.92, "oxygen_bond_angstrom": 2.359, "share_of_its_oxygens_on_Si": 0.18, "share_of_its_oxygens_on_Hf": 0.5}, "Mo": {"effective_coordination_number": 4.34, "oxygen_bond_angstrom": 1.817, "share_of_its_oxygens_on_Si": 0.11, "share_of_its_oxygens_on_Hf": 0.47}}, "Si_O_Si_bridges": 45, "oxygens_on_one_Si": 6, "O_O_bonds": 0}, "structure_from_the_learned_potentials": {"cell_angstrom": [10.5, 10.5, 30.0], "elements": "O O Si O O O O Si Si O O Si O O O Si O O Si Si Si O O Si O O O Si O O Si Si O O O O O Si Si O O O Si Si O O Si O O Si O O O O O O O O O Si O Si Si O O O O Si Si O O Si O Hf O Hf O Hf Hf O O Hf Hf O O O O Hf O O O O O O O Hf O Hf O Hf O Hf O O Hf O O Hf O O O Hf O Hf O O O O O Hf O O O Hf O O O O Hf Hf O Hf Hf Hf O O O Hf O O O O O Hf La Mo O O O O Mo O O La O Mo O O O O O La Mo O La O O O O O", "tags": "01110100010100111001001000001100110001001010111011101010000110101111011111221112112122221122211211111212211122222222111112111212122112122221122211111111111111111111111111", "positions_angstrom": [[2.293, 9.936, 7.052], [7.738, 1.139, 9.948], [5.897, 8.021, 12.981], [3.148, 5.497, 10.712], [10.026, 10.475, 7.257], [9.6, 8.158, 11.186], [7.614, 9.796, 5.948], [3.198, 8.731, 6.457], [0.568, 2.601, 8.525], [4.998, 1.71, 12.406], [9.346, 1.275, 5.16], [4.789, 0.181, 11.913], [1.461, 1.271, 8.533], [9.196, 4.045, 5.292], [7.701, 4.014, 13.994], [6.91, 5.524, 9.418], [8.947, 5.664, 12.234], [6.15, 9.936, 8.104], [1.002, 10.329, 7.951], [8.791, 4.133, 12.818], [3.392, 6.002, 7.334], [3.493, 7.612, 7.61], [10.218, 3.523, 13.226], [0.441, 7.893, 5.657], [5.853, 1.203, 6.142], [0.282, 7.858, 7.299], [1.754, 5.787, 7.4], [6.083, 5.442, 6.599], [8.055, 6.539, 9.924], [5.304, 0.073, 10.386], [0.398, 6.431, 8.109], [9.341, 2.633, 6.081], [7.555, 4.013, 9.262], [3.826, 3.023, 10.416], [2.081, 8.043, 5.385], [0.166, 2.857, 6.983], [4.703, 9.292, 5.976], [3.074, 4.238, 9.647], [6.062, 10.117, 6.487], [10.09, 9.16, 5.076], [4.62, 4.368, 12.575], [6.029, 2.026, 8.603], [4.547, 5.656, 11.584], [9.2, 10.286, 5.852], [1.662, 8.301, 11.505], [1.54, 3.717, 9.28], [2.137, 9.349, 12.656], [9.614, 5.577, 7.513], [9.808, 2.557, 9.543], [3.983, 2.944, 12.084], [0.572, 6.758, 9.649], [6.267, 6.156, 8.042], [7.056, 6.078, 16.129], [4.55, 5.86, 6.132], [2.533, 2.706, 12.678], [10.116, 6.56, 5.145], [7.469, 5.895, 5.826], [5.995, 3.833, 6.603], [8.076, 2.392, 7.06], [6.325, 0.589, 9.283], [3.212, 10.334, 11.944], [9.087, 5.544, 5.937], [8.225, 2.721, 10.025], [3.85, 4.76, 8.303], [4.715, 7.058, 12.363], [1.638, 3.556, 16.141], [5.763, 5.489, 10.534], [0.516, 8.228, 10.394], [6.465, 2.39, 7.085], [8.318, 3.144, 11.569], [0.746, 9.451, 9.339], [8.484, 6.993, 11.43], [6.493, 6.968, 20.952], [8.023, 0.643, 20.778], [4.627, 0.491, 22.915], [8.119, 1.752, 24.494], [9.732, 4.533, 21.304], [9.664, 2.998, 18.886], [1.153, 1.156, 20.885], [6.365, 2.904, 24.922], [4.538, 7.642, 16.768], [8.067, 5.583, 20.793], [9.865, 4.338, 23.391], [2.553, 8.546, 13.954], [4.626, 5.74, 22.909], [9.872, 0.462, 24.868], [1.116, 0.496, 22.91], [4.621, 7.0, 24.491], [9.9, 9.238, 17.554], [0.22, 4.771, 18.464], [9.875, 8.153, 24.92], [8.122, 8.468, 23.107], [4.624, 8.467, 23.102], [9.859, 9.838, 21.236], [8.062, 4.28, 19.222], [4.62, 1.752, 24.494], [6.346, 9.822, 21.307], [6.116, 8.49, 19.74], [6.848, 9.465, 16.639], [4.774, 5.69, 20.767], [4.935, 4.68, 19.04], [1.117, 1.753, 24.492], [3.026, 4.758, 21.146], [1.116, 3.22, 23.101], [1.118, 7.003, 24.487], [2.885, 9.848, 21.203], [1.188, 10.415, 19.267], [7.591, 4.228, 15.949], [6.376, 0.462, 24.865], [4.619, 3.214, 23.099], [2.868, 5.711, 24.853], [9.872, 9.59, 23.394], [8.115, 5.746, 22.91], [2.868, 4.333, 23.388], [8.116, 3.219, 23.103], [1.11, 5.744, 22.907], [2.967, 1.925, 21.024], [1.804, 6.072, 17.04], [4.174, 7.434, 19.865], [10.007, 8.746, 19.56], [8.95, 0.485, 12.718], [2.869, 8.15, 24.919], [7.984, 9.622, 19.314], [4.612, 0.842, 20.758], [9.626, 1.847, 20.67], [6.37, 5.711, 24.867], [1.082, 2.758, 19.575], [6.369, 8.152, 24.924], [2.894, 8.934, 19.394], [6.375, 9.586, 23.396], [8.127, 0.495, 22.912], [8.353, 0.065, 17.387], [6.314, 3.141, 19.082], [6.368, 4.337, 23.393], [7.905, 1.625, 18.674], [9.867, 2.904, 24.92], [2.869, 0.461, 24.861], [8.121, 7.0, 24.495], [2.868, 2.902, 24.919], [6.074, 7.838, 14.555], [1.272, 7.799, 19.702], [1.121, 8.47, 23.097], [9.866, 5.712, 24.863], [2.872, 9.586, 23.394], [3.021, 3.394, 18.519], [6.205, 7.708, 16.458], [6.367, 3.224, 17.041], [4.656, 1.99, 19.014], [10.22, 1.33, 17.631], [4.705, 9.906, 19.24], [1.22, 0.288, 17.234], [9.525, 8.604, 14.247], [6.427, 1.855, 20.822], [0.624, 2.064, 11.888], [10.37, 5.85, 15.287], [0.553, 4.825, 16.571], [9.332, 3.733, 16.763], [6.348, 4.434, 21.25], [7.258, 7.69, 12.187], [6.798, 7.428, 18.208], [0.896, 10.408, 12.981], [1.25, 7.848, 15.608], [9.701, 10.313, 14.102], [8.75, 0.592, 15.43], [1.015, 5.688, 20.505], [2.217, 9.188, 17.399], [2.536, 1.376, 17.217], [5.572, 9.592, 12.78], [9.273, 7.025, 20.118], [0.787, 10.435, 15.513]]}, "structure_after_r2SCAN": {"cell_angstrom": [10.5, 10.5, 30.0], "elements": "O O Si O O O O Si Si O O Si O O O Si O O Si Si Si O O Si O O O Si O O Si Si O O O O O Si Si O O O Si Si O O Si O O Si O O O O O O O O O Si O Si Si O O O O Si Si O O Si O Hf O Hf O Hf Hf O O Hf Hf O O O O Hf O O O O O O O Hf O Hf O Hf O Hf O O Hf O O Hf O O O Hf O Hf O O O O O Hf O O O Hf O O O O Hf Hf O Hf Hf Hf O O O Hf O O O O O Hf La Mo O O O O Mo O O La O Mo O O O O O La Mo O La O O O O O", "tags": "01110100010100111001001000001100110001001010111011101010000110101111011111221112112122221122211211111212211122222222111112111212122112122221122211111111111111111111111111", "positions_angstrom": [[2.293, 9.936, 7.052], [7.733, 1.177, 9.973], [5.863, 8.018, 12.963], [3.141, 5.505, 10.681], [10.026, 10.475, 7.257], [9.54, 8.236, 11.089], [7.614, 9.796, 5.948], [3.198, 8.731, 6.457], [0.568, 2.601, 8.525], [4.937, 1.702, 12.408], [9.346, 1.275, 5.16], [4.745, 0.166, 11.929], [1.461, 1.271, 8.533], [9.196, 4.045, 5.292], [7.642, 4.098, 13.982], [6.907, 5.522, 9.419], [8.846, 5.791, 12.249], [6.15, 9.936, 8.104], [1.002, 10.329, 7.951], [8.753, 4.259, 12.823], [3.392, 6.002, 7.334], [3.493, 7.612, 7.61], [10.189, 3.71, 13.265], [0.441, 7.893, 5.657], [5.853, 1.203, 6.142], [0.282, 7.858, 7.299], [1.754, 5.787, 7.4], [6.083, 5.442, 6.599], [8.046, 6.55, 9.89], [5.348, 0.052, 10.426], [0.398, 6.431, 8.109], [9.341, 2.633, 6.081], [7.562, 4.018, 9.238], [3.796, 3.016, 10.406], [2.081, 8.043, 5.385], [0.166, 2.857, 6.983], [4.703, 9.292, 5.976], [3.056, 4.234, 9.639], [6.062, 10.117, 6.487], [10.09, 9.16, 5.076], [4.559, 4.356, 12.559], [6.029, 2.026, 8.603], [4.532, 5.64, 11.566], [9.2, 10.286, 5.852], [1.585, 8.314, 11.56], [1.533, 3.74, 9.234], [2.138, 9.347, 12.696], [9.614, 5.577, 7.513], [9.817, 2.546, 9.555], [3.918, 2.928, 12.076], [0.575, 6.769, 9.646], [6.267, 6.156, 8.042], [7.099, 6.018, 16.276], [4.55, 5.86, 6.132], [2.468, 2.696, 12.66], [10.116, 6.56, 5.145], [7.469, 5.895, 5.826], [5.995, 3.833, 6.603], [8.076, 2.392, 7.06], [6.33, 0.593, 9.301], [3.169, 10.317, 11.884], [9.087, 5.544, 5.937], [8.239, 2.754, 10.034], [3.85, 4.76, 8.303], [4.692, 7.041, 12.339], [1.413, 3.331, 16.421], [5.764, 5.449, 10.536], [0.501, 8.241, 10.391], [6.465, 2.39, 7.085], [8.36, 3.23, 11.562], [0.769, 9.447, 9.328], [8.42, 7.09, 11.383], [6.231, 6.708, 21.062], [7.743, 0.4, 21.003], [4.337, 0.302, 23.151], [7.829, 1.563, 24.73], [9.457, 4.302, 21.552], [9.406, 2.753, 18.978], [0.885, 0.941, 21.087], [6.075, 2.714, 25.158], [4.308, 7.314, 16.324], [7.781, 5.282, 21.022], [9.575, 4.149, 23.627], [2.695, 8.532, 13.928], [4.336, 5.551, 23.145], [9.582, 0.273, 25.104], [0.826, 0.307, 23.146], [4.331, 6.811, 24.727], [9.66, 9.02, 17.846], [-0.144, 4.602, 18.655], [9.584, 7.964, 25.156], [7.832, 8.279, 23.343], [4.334, 8.278, 23.338], [9.529, 9.592, 21.471], [7.776, 3.958, 19.448], [4.33, 1.563, 24.73], [6.046, 9.614, 21.529], [5.82, 8.266, 19.954], [6.662, 9.225, 16.638], [4.509, 5.413, 20.985], [4.718, 4.378, 19.26], [0.826, 1.564, 24.728], [2.756, 4.508, 21.37], [0.826, 3.031, 23.337], [0.828, 6.814, 24.723], [2.574, 9.679, 21.475], [0.916, 10.188, 19.493], [7.467, 4.111, 15.96], [6.086, 0.273, 25.101], [4.329, 3.025, 23.335], [2.578, 5.522, 25.089], [9.582, 9.401, 23.63], [7.825, 5.557, 23.146], [2.577, 4.144, 23.624], [7.826, 3.03, 23.339], [0.82, 5.554, 23.143], [2.719, 1.711, 21.101], [1.84, 5.724, 17.514], [3.86, 7.18, 20.155], [9.678, 8.473, 19.818], [9.053, 0.617, 12.932], [2.579, 7.961, 25.155], [7.648, 9.39, 19.487], [4.38, 0.638, 20.942], [9.341, 1.574, 20.755], [6.08, 5.522, 25.103], [0.782, 2.58, 19.784], [6.079, 7.963, 25.16], [2.584, 8.671, 19.742], [6.085, 9.397, 23.632], [7.837, 0.306, 23.148], [8.161, -0.209, 17.504], [6.078, 2.844, 19.007], [6.078, 4.148, 23.629], [7.667, 1.399, 18.657], [9.577, 2.715, 25.156], [2.579, 0.272, 25.097], [7.831, 6.811, 24.731], [2.578, 2.713, 25.155], [6.154, 7.665, 14.491], [0.946, 7.589, 20.082], [0.831, 8.281, 23.333], [9.576, 5.523, 25.099], [2.582, 9.397, 23.63], [2.764, 3.101, 18.752], [6.028, 7.516, 16.412], [6.182, 3.119, 17.002], [4.449, 1.686, 19.082], [10.044, 1.086, 17.734], [4.384, 9.659, 19.497], [0.972, -0.076, 17.436], [9.325, 8.476, 13.974], [6.194, 1.64, 20.892], [0.462, 2.054, 12.075], [10.605, 5.886, 15.539], [0.466, 4.719, 16.839], [9.156, 3.65, 16.801], [6.073, 4.234, 21.551], [7.163, 7.828, 12.03], [6.121, 7.328, 18.242], [0.934, 10.368, 13.164], [1.915, 7.521, 15.762], [9.706, 10.111, 14.214], [8.693, 0.248, 15.588], [0.745, 5.413, 20.719], [2.043, 8.846, 17.724], [2.26, 1.036, 17.383], [5.465, 9.588, 12.87], [8.919, 6.745, 20.249], [0.683, 9.876, 15.71]]}, "run_times": ["melt and quench of 2 cells with the learned potential PET-MAD, 64 runs (170 atoms): 2,538 to 6,444 s each on 4 vCPUs (AMD EPYC, Intel Xeon).", "r²SCAN relaxation, 128 runs (170 atoms): 143 to 1,009 s each on 16 vCPUs (AMD EPYC, Intel Xeon).", "HSE06 single point, 4 runs (170 atoms): 505 to 1,265 s each on 16 vCPUs (AMD EPYC, Intel Xeon)."]}